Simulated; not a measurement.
{"formula": "Ca5Ga2As6", "space_group": "Pbam", "property": "point defect", "of": {"defect": "Si on As's site", "site": ["As", "4h", 0.019, 0.407, 0.5]}, "method": {"name": "r²SCAN supercell at one k-point, searched from several starting structures in PBEsol, corrected for its size, and set against HSE06's band edges", "program": "VASP 6.6.1, with our DFT code for the band edges and the permittivity, and pydefect 0.10.1 for the correction", "known_error": "Twenty-four acceptors' levels were 0.26 eV from measured ones on average, and mostly too deep, and localised holes were up to 0.8 eV too deep; formation energies were 0.5 eV off for Schottky and Frenkel pairs, nearly all in halides, and a like calculation of neutral oxygen vacancies was 0.8 eV off."}, "notes": ["Only the nearest neighbours are listed, so longer bonds may be left out."], "caution": "Some of these results are doubtful; see the notes after them.", "structure": {"cell": {"a": 11.38, "b": 13.171, "c": 4.144}, "sites": [["Ca", "2a", 0, 0, 0], ["Ca", "4g", 0.0888, 0.2518, 0], ["Ca", "4g", 0.175, 0.5145, 0], ["Ga", "4h", 0.1723, 0.7121, 0.5], ["As", "4g", 0.1613, 0.8185, 0], ["As", "4h", 0.019, 0.407, 0.5], ["As", "4h", 0.1561, 0.0976, 0.5]], "relaxed_in": "r²SCAN", "starting_structure": "a measured one from the Crystallography Open Database"}, "values": {"host_band_gap_eV": 0.7, "stable_charges": [0, -1], "further_charges_may_be_stable": true, "transition_levels": [{"charges": "0/-1", "above_valence_band_eV": 0.47, "below_conduction_band_eV": 0.23, "kind": "hole localised at the defect"}], "formation_energy_with_fermi_level_at_valence_band_top_eV": {"+1": 0.98, "0": 0.97, "-1": 1.44}, "formation_energy_with_fermi_level_in_mid_gap_eV": 0.97, "growth_for_these_energies": {"favours_the_defect": "most", "chemical_potentials_from_elements_at_0_K_eV": {"Si": -0.16, "As": -0.55}, "in_equilibrium_with": ["solid Ca₃Ga₂As₄ (structure by analogy)", "solid Ca₃GaAs₃ from the Materials Project", "solid Ca₃Si₂As₄ from the Materials Project"]}, "unpaired_electrons": {"0": 1, "-1": 0}}, "ground_state": {"method": "r²SCAN", "program": "our DFT code", "energy_above_hull_meV_per_atom": 0, "magnetic_order": "none"}, "notes_on_the_results": {"notes": ["Charges from +1 to −1 were calculated, in a supercell of 78 atoms whose images lie 11.4 Å apart. There, at one mean-value k-point, away from Γ, VASP relaxed ten defect structures with PBEsol, and then, with r²SCAN, the best at each charge that the defect held. A relaxation stops, often at its first step in the second functional, once it is predicted to gain under 4 meV more in the first or 8 meV in the second, and that gain is counted. One that runs out of steps may have up to 50 meV left. The size correction (after Kumagai and Oba) uses a static permittivity of 15.6 to 19.2 by axis, from our DFT code's perturbation theory with r²SCAN. That functional gives this crystal a direct gap of only 0.39 eV, so the permittivity is a rough one, from a coarse k-mesh that avoids the points of high symmetry. Of three sites it is on the one that is lowest at a charge of −1, by 0.40 and 0.90 eV in PBEsol. Its other charges were started only there, and on another site its levels may differ.", "Aligned by the mean electrostatic potential, HSE06's valence-band top lies 0.17 eV below r²SCAN's, and its conduction-band bottom 0.15 eV above r²SCAN's, whose gap is 0.37 eV with the supercell's settings. Unless it is said below, a deep level stays put while those edges move, so its depth changes by that edge's shift.", "At the level (0/−1) the hole is localised on and around one Si (one with 1 As and 1 Ga neighbours). Its energy is taken from the orbital that it empties, in the distorted cell with that orbital filled, since r²SCAN would spread it out, and moves with the valence-band top from r²SCAN to HSE06. In our tests holes that spread this far over their neighbours came out 0.2 to 0.3 eV too deep in a cell of the usual size. It isn't known whether the defect can turn positive, since no starting structure put a second hole into the first one's distortion.", "At a charge of −1, it has 1 As at 2.45 Å, 1 Ga at 2.55 Å and 2 Ca at 2.99 Å, where As had 1 As at 2.49 Å, 1 Ga at 2.68 Å and 2 Ca at 3.02 Å. At a charge of 0 the defect has the localised hole. 21% of its orbital is on one Si, with 28% in all on three As nearby. The Si's bond to As, of 2.45 Å, shortens by 0.06 Å, and its bond to Ga, of 2.55 Å, hardly changes. Farther out, two Ca at 3.18 Å move most, by 0.07 Å.", "The following capture's numbers are only for information, and aren't settled, since the carrier is loosely trapped, and in GaN such a one's emission came out 0.8 eV too low. At a charge of 0 the defect can capture an electron from the conduction-band bottom, which frees 0.23 eV. The atoms then move, by 1.4 amu^½ Å in mass-weighted distance, and give 0.20 eV to phonons, so the emission peaks at 0.03 eV. Of that relaxation, 0.07 eV is the correction for the cell's size, mostly for the ions' polarisation beyond it. The motion and its forces are only those within the cell. By the forces that set off that motion, the phonons' mean energy is 29 meV, and so the Huang–Rhys factor is 6.7. That makes the band 0.18 eV wide at half its height in the cold, and 0.25 eV at 300 K. The two states' parabolas cross 0.00 eV up, which is the classical barrier to capture without light. Any error in HSE06's gap passes into these energies.", "Not every starting structure settled in the search for a distortion that traps a hole at a charge of −1, so a lower state at a charge of 0 may have been missed.", "Whether the perfect crystal traps a hole as deeply isn't known.", "The remaining notes are on the crystal's structure and ground state.", "In r²SCAN, a gap as narrow as this crystal's is often half the real one, or less."]}, "run_times": {"this_property": ["Our DFT code, r²SCAN single point (26 atoms, 20 k-points): 24 s on 4 vCPUs (AMD EPYC).", "Our DFT code, HSE06 single point with band energies (26 atoms, 24 k-points, bands at 2 k-points): 5.7 min on 32 vCPUs (AMD EPYC).", "Our DFT code, r²SCAN single point with band energies (26 atoms, 32 k-points, bands at 4 k-points): 29 s on 4 vCPUs (AMD EPYC).", "Our DFT code, r²SCAN DFPT permittivity and Born charges with their ground state (26 atoms, 12 k-points): 6.8 min on 16 vCPUs (AMD EPYC).", "Our DFT code, r²SCAN DFPT Γ-point phonons with their ground state (26 atoms, 12 k-points): 34 min on 16 vCPUs (AMD EPYC).", "pydefect, finite-size charge corrections, 17 runs: 2 to 4 s each on 4 vCPUs (AMD EPYC), summing to 47 s.", "Its runs, timed or not, include those on the perfect crystal, and any on an element, but not those behind its hull of competing phases."]}}